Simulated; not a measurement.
{"formula": "SrMn2(PO4)2", "space_group": "R-3", "property": "lattice thermal conductivity", "of": {"temperature_K": 600}, "method": {"name": "the phonons' Boltzmann equation with three-phonon, four-phonon and isotope scattering but none by spins, and wave-like tunnelling between branches, on forces from r²SCAN+U", "program": "The DFT code, phono3py 4.13 and FourPhonon 1.3, with our own scripts for the force constants", "known_error": "In our tests near 300 K, some in PBEsol, crystals that were too anharmonic for this method or had imaginary modes came out at 0.3 to 4 times the measured value."}, "notes": ["The crystal is taken as perfectly ordered, and any mixing of its elements on one kind of site, as in a solid solution, would usually lower the conductivity, and greatly if their masses differ widely.", "The forces are those of the antiferromagnetic state that was calculated, at 0 K. Heat that the spins carry is left out, and so is their scattering of phonons. That scattering would lower the lattice's part, above all where the spins are disordered. In our test at 300 K, MnF₂, MnO and MnTe, and NiO and Fe₂O₃ with a U, came out at 0.7 to 1.4 times their measured conductivities, but Cr₂O₃ at 3.4 times.", "Wavevectors q are in the reciprocal axes of the conventional cell.", "The remaining notes are on the crystal's structure and ground state.", "In our tests on oxides of divalent Mn or Ni, the gap in r²SCAN with a U was mostly too narrow, by up to 1.8 eV.", "r²SCAN+U can choose the wrong magnetic order, or give one to a crystal that really has none."], "caution": "Some of these results are doubtful; see the notes after them.", "structure": {"cell": {"a": 4.964, "c": 21.474}, "sites": [["Sr", "3a", 0, 0, 0], ["Mn", "6c", 0, 0, 0.1782], ["P", "6c", 0, 0, 0.4164], ["O", "6c", 0, 0, 0.3463], ["O", "18f", 0.0233, 0.3884, 0.2255]], "relaxed_in": "r²SCAN+U (U = 1.7 eV on Mn)", "starting_structure": "a calculated one from the Open Quantum Materials Database"}, "values": {"conductivity_W_per_m_K": null}, "ground_state": {"method": "r²SCAN+U", "program": "dft", "energy_above_hull_meV_per_atom": 36, "magnetic_order": "antiferromagnetic"}, "notes_on_the_results": {"notes": ["The conductivity isn't settled, since at 600 K the calculated widths of its phonons are on average 9.7% of their frequencies, and we trust this perturbation theory only up to 8%. Without four-phonon scattering, whose calculated rates are unsure once they are so high, the mean width would be 5.8%. The fitted force constants give no imaginary phonon.", "The solution itself came to 1.13 W/(m K), as a mean over directions. That and the figures below may be far off, and count as no values. In our tests, crystals that were too anharmonic mostly came out at 0.4 to 0.9 times their measured conductivities, but CuI at 4 times. The force constants were fitted to the forces in 108 randomly displaced supercells, with Born charges found by perturbation theory with PBEsol+U, on the crystal as relaxed in that, with a U of 3.9 eV on Mn.", "By direction, the solution came to 1.20 W/(m K) in the plane of a and b, and 0.98 along c.", "The heat capacity is 3.11 MJ/(m³ K). In displacements as large as classical thermal motion's, the cubic forces are 19% of the harmonic ones. The strongest bonds set that figure, which says little of a loosely held atom. Over all the modes, most of which carry little heat, the phonons' widths are on average 9.7% of their frequencies, and would be 5.8% without four-phonon scattering. Four-phonon collisions make 32% of the scattering of those that carry the heat.", "Half of the heat is carried by phonons below 108 cm⁻¹, and nine tenths below 976, in a spectrum that reaches 1192 and whose widest gap runs from 600 to 916. Half is carried by free paths of over 1.3 nm, in modes that hold 2.1% of the heat capacity. Half is carried by phonons that are faster than 2.4 km/s, and half by those that live longer than 0.52 ps. These medians follow whichever modes still carry the heat, so more scattering can raise them.", "By frequency, in steps of 200 cm⁻¹ from zero, the shares of the heat are 67, 12, 6, 0, 9 and 6%. By branch, counted from the lowest at each wavevector, the first 6 carry 15, 13, 16, 2, 6 and 2%, and the other 33 together 46%.", "These are the 8 modes with the largest shares of the heat on this mesh of 729 wavevectors, each with its number of equivalent wavevectors, its frequency, speed and lifetime, and their joint share: branch 3 at q = (1/9, 0, 0), ×6, 55 cm⁻¹, 5.8 km/s, 1.9 ps, 5.4%; branch 2 at q = (1/9, 0, 0), ×6, 29 cm⁻¹, 3.3 km/s, 3.3 ps, 2.9%; branch 3 at q = (0, 0, 1/3), ×2, 22 cm⁻¹, 4.3 km/s, 9.6 ps, 2.6%; branch 3 at q = (1/9, 0, 1/3), ×6, 58 cm⁻¹, 5.3 km/s, 1.4 ps, 2.6%; branch 1 at q = (1/9, 0, 0), ×6, 27 cm⁻¹, 3.1 km/s, 2.8 ps, 2.2%; branch 1 at q = (0, 1/9, 1/3), ×6, 27 cm⁻¹, 2.6 km/s, 4.1 ps, 1.9%; branch 1 at q = (0, 0, 1/3), ×2, 17 cm⁻¹, 3.2 km/s, 11 ps, 1.8%; branch 2 at q = (0, 0, 1/3), ×2, 17 cm⁻¹, 3.2 km/s, 11 ps, 1.8%. The modes nearest Γ also stand for the longer waves that the mesh misses, so their shares, and those of the lowest frequencies, depend on the mesh. The four-phonon rates are sampled at random, so the lifetime and share of a mode that is scattered mostly that way can be far off.", "It would be 33% higher without four-phonon scattering, the same with one isotope of each element, and the same by relaxation times, which treat every collision as resisting the flow. Tunnelling between modes gives 50% of it, or 0.57 W/(m K), which is left out of the shares of the heat above. Our own correction for the longest sound waves, which phono3py's mesh samples poorly, gives 5% of the conductivity. In grains of 100 nm, whose walls scatter every phonon, it is 1.10 W/(m K), or 97% as much. That includes 0.57 W/(m K) of tunnelling, which was calculated again with the walls' scattering added to the modes' widths. Of the heat in those grains, tunnelling aside, half is carried below 113 cm⁻¹ and nine tenths below 979, and the lowest three branches carry 42%. With tunnelling, the conductivity within such a grain is 1.18 W/(m K) along a, 1.18 along b and 0.95 along c. Tunnelling isn't calculated again for the mean values without four-phonon scattering and with one isotope of each element, but is held at 0.57 W/(m K).", "By the fitted force constants, the lowest optical mode at Γ is 77 cm⁻¹, moving the atoms mostly perpendicular to c, with 74% of its kinetic energy on Sr and 13% on O; and the lowest mode of the waves that double the cell, at q = (0, 0, 3/2), is 62 cm⁻¹, moving the atoms mostly perpendicular to c, with 95% of its kinetic energy on Sr. A mode can be low because its atoms are heavy, so these shares needn't show which atom is held most loosely.", "At 600 K its phonons are strongly damped. Heat then also shifts their frequencies, which is left out, and can change the value by a third or more.", "A separate calculation of its harmonic spectrum, by frozen waves, found no imaginary mode at its own wavevectors.", "The remaining notes are on the crystal's structure and ground state.", "The crystal lies 36 meV per atom above another structure of this formula, one from the Materials Project in space group P-1."]}, "run_times": {"this_property": ["Drawing of randomly displaced supercells: 2 s on 4 vCPUs (Intel Xeon).", "r²SCAN+U single point, 108 runs (spin-polarised): from 6 s (39 atoms, 2×2×2 k-mesh) to 42 s (65 atoms, 2×2×2 k-mesh) on 16 vCPUs, summing to 31 min.", "r²SCAN+U single point, 4 runs (39 atoms, 6 k-points, spin-polarised): 32 to 52 s each on 4 vCPUs (Intel Xeon), summing to 2.6 min.", "PBEsol+U single point, 2 runs (13 atoms, spin-polarised): 22 s (81 k-points) and 31 s (256 k-points) on 4 vCPUs (Intel Xeon).", "PBEsol+U relaxation (13 atoms, 81 k-points, spin-polarised, 7 steps): 6 s on 16 vCPUs (AMD EPYC).", "PBEsol+U single point with band energies, 2 runs (13 atoms, 256 k-points, spin-polarised): 14 s (bands at 51 k-points) and 16 s (bands at 68 k-points) on 16 vCPUs (Intel Xeon).", "PBEsol+U DFPT permittivity and Born charges with their ground state (13 atoms, 81 k-points, further k-points of its own for the field's response, spin-polarised): 18 s on 16 vCPUs (AMD EPYC).", "phono3py and FourPhonon, phonon Boltzmann transport with three-phonon scattering and randomly sampled four-phonon processes, after a fit of force constants to given forces (13 atoms, 729 three-phonon q-points): 5.6 min on 16 vCPUs (AMD EPYC).", "Together these used 10 vCPU-hours."]}}